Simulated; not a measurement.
{"formula": "Ru2PdPt8", "space_group": "C2/m", "property": "magnetic ground state among collinear orders", "method": {"name": "r²SCAN", "program": "dft", "known_error": "On metals with no moment on V to Ni or in an f shell in our tests, it told rightly whether a magnet has a net moment or is an antiferromagnet in 4 of 7, gave moments to 7 of 18 that have no magnetic order, and made weak magnets' moments several times too large. Its competing phases and elements may have used any of our builds. Put on one zero, their energies agreed within 0.13 meV per atom in nine of ten, but about one magnetic run in fifty ended in another state."}, "notes": ["The moments are spins alone, and a site's is that within a sphere whose radius is about 0.4 of its atom's shortest bond.", "A label such as Pt1 counts that element's sites, in the structure's order.", "The values with spin–orbit coupling rest on a further run, with no atom moved and the spins started along c. All the others leave it out.", "The magnetic orders were compared without spin–orbit coupling, which is strong on Ru, and can change which is lowest."], "caution": "Some of these results are doubtful; see the notes after them.", "structure": {"cell": {"a": 14.126, "b": 3.888, "c": 6.198, "beta": 105.11}, "sites": [["Ru", "4i", 0.2708, 0, 0.3709], ["Pd", "2a", 0, 0, 0], ["Pt", "4i", 0.0945, 0, 0.4625], ["Pt", "4i", 0.1843, 0, 0.9171], ["Pt", "4i", 0.3612, 0, 0.8051], ["Pt", "4i", 0.4508, 0, 0.2697]], "relaxed_in": "r²SCAN", "starting_structure": "a calculated one from the Alexandria database"}, "values": {"magnetic_order": "antiferromagnetic", "kind_of_order_is_decided_in_this_method": true, "net_moment_μB_per_formula_unit": 0.0, "site_moments_μB": {"Ru": [0.65, -0.65], "Pt1": [0.08, -0.08], "Pt3": [0.11, -0.11]}, "with_spin_orbit": {"sizes_of_spin_moments_μB": {"Ru": 0.39}}, "without_it_on_the_same_k_points": {"sizes_of_spin_moments_μB": {"Ru": 0.61}}, "list_of_orders": [{"order": "the ground state's order (spins opposed in all of the Ru–Ru pairs at 4.88 Å and all at 6.24 Å)", "energy_meV_per_magnetic_atom": -5.3}, {"order": "spins opposed in none of the Ru–Ru pairs at 4.88 Å and all at 6.24 Å (0.5 μB on Ru)", "energy_meV_per_magnetic_atom": -3.6}, {"order": "spins opposed in all of the Ru–Ru pairs at 4.88 Å and none at 6.24 Å (0.5 μB on Ru)", "energy_meV_per_magnetic_atom": -3.0}, {"order": "no moments", "energy_meV_per_magnetic_atom": 0}]}, "ground_state": {"method": "r²SCAN", "program": "dft", "energy_above_hull_meV_per_atom": 10}, "notes_on_the_results": {"notes": ["By their coarse meshes of k-points, the list's energies can be several meV off.", "Spins are parallel out to 3.89 Å, and opposed in all of the Ru–Ru pairs at 4.88 Å and in none at 6.12 Å. Only some starts reach its moments, and DFT often gives such a metal moments that the real one lacks, so this one's may not be real.", "This is the lowest state found from 15 collinear starts. The list's distances and energies, per Ru, are from rougher runs with fewer k-points, on the structure relaxed from parallel spins. With the two compared states relaxed and with the full k-points, this state lies 7.7 meV per Ru below the state without moments."]}}